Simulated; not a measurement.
{"formula": "KSbP2Se6", "space_group": "P2_1", "property": "electric field gradients and quadrupole couplings", "method": {"name": "r²SCAN+rVV10", "program": "dft", "known_error": "In our tests on 74 crystals, 83 quadrupole couplings of various elements lay typically 10% from the measured ones, and within 25% four times in five, though small ones can be far off."}, "notes": ["The gradients are for atoms at rest. Vzz is the tensor's principal value of largest size. A coupling is the size of eQVzz/h, for the isotope's tabulated quadrupole moment Q (Stone, IAEA, INDC(NDS)-0833, 2021). A site's number counts its element's sites in the structure's order.", "Spin–orbit coupling is left out, which can move the gradients at and beside Sb. In our tests it moved some heavy elements' by next to nothing, and Bi's in Bi₂Se₃ by over half.", "The remaining notes are on the crystal's structure and ground state.", "The gap in r²SCAN+rVV10 is typically 20 to 30% too narrow, by our tests."], "structure": {"cell": {"a": 6.887, "b": 7.966, "c": 10.01, "beta": 91.14}, "sites": [["K", "2a", 0.1908, 0, 0.0034], ["Sb", "2a", 0.3165, 0.7153, 0.4862], ["P", "2a", 0.1917, 0.2957, 0.323], ["P", "2a", 0.2985, 0.5069, 0.1932], ["Se", "2a", 0.0795, 0.7034, 0.7617], ["Se", "2a", 0.0854, 0.7039, 0.2268], ["Se", "2a", 0.1547, 0.4146, 0.5245], ["Se", "2a", 0.3346, 0.4134, -0.0036], ["Se", "2a", 0.417, 0.0978, 0.3225], ["Se", "2a", 0.4352, 0.0854, 0.6929]], "relaxed_in": "r²SCAN+rVV10", "starting_structure": "a measured one from the Crystallography Open Database"}, "values": {"sites": {"K": {"Vzz_1e21_V_per_m2": 0.35, "asymmetry": 0.54, "isotope": "39K", "quadrupole_coupling_size_MHz": 0.507, "highest_NQR_line_MHz": 0.266}, "Sb": {"Vzz_1e21_V_per_m2": -12.7, "asymmetry": 0.21, "Vzz_axis": "at 46° to its shortest bond (to Se)", "isotope": "121Sb", "quadrupole_coupling_size_MHz": 167, "highest_NQR_line_MHz": 49.8}, "P1": {"Vzz_1e21_V_per_m2": -1.92, "asymmetry": 0.79}, "P2": {"Vzz_1e21_V_per_m2": -2.17, "asymmetry": 0.7}, "Se1": {"Vzz_1e21_V_per_m2": 47.2, "asymmetry": 0.32}, "Se2": {"Vzz_1e21_V_per_m2": 42.1, "asymmetry": 0.51}, "Se3": {"Vzz_1e21_V_per_m2": -43.9, "asymmetry": 0.71}, "Se4": {"Vzz_1e21_V_per_m2": 48.4, "asymmetry": 0.07}, "Se5": {"Vzz_1e21_V_per_m2": 39.3, "asymmetry": 0.8}, "Se6": {"Vzz_1e21_V_per_m2": -38.4, "asymmetry": 0.77}}}, "ground_state": {"method": "r²SCAN+rVV10", "program": "dft", "energy_above_hull_meV_per_atom": 0, "magnetic_order": "none"}, "notes_on_the_results": {"notes": ["By Löwdin's projections, Sb's p orbital along the axis of Vzz holds 0.89 electrons, and the two across it 0.77 each on average. These counts move charge from anions to cations, so they compare only between sites with like neighbours, and to about 0.03 electron. In our tests an imbalance of under 0.2 electron followed the gradient poorly."]}, "run_times": {"this_property": ["r²SCAN+rVV10 single point with electric field gradients (20 atoms, 72 k-points): 32 s on 16 vCPUs (AMD EPYC).", "r²SCAN+rVV10 single point (20 atoms, 72 k-points): 45 s on 16 vCPUs (AMD EPYC).", "Together these used 21 vCPU-minutes."]}}